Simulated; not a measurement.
{"material": "amorphous SiO₂/largely crystalline HfO₂ with an oxide layer of 75% Ba and 25% Gd", "family": "dipole layers between amorphous silica and largely crystalline hafnia", "design": {"dopant": "Gd", "codopant": "Ba", "share": 75}, "added_cations_1e14_per_cm2": {"Ba": 5.44, "Gd": 1.81}, "method": "Learned potentials made this structure. NEP89 quenched the two films, and PET-MAD relaxed them, and then, with every mass set to 25 u, melted the middle of the stack at 5000 K, held it at 3200 K for 4.5 ps, cooled it to 1400 K in 9 ps and then to 100 K, and relaxed it. r²SCAN in VASP at 420 eV (PAW, Γ point, dipole correction) then relaxed it for up to 12 steps, towards 0.12 eV/Å. Atoms tagged 0 stayed where the potentials put them, and those tagged 2 moved as one body. A threshold shift is the vacuum step of a blank, which is the same stack with a layer of HfO₂, less this stack's. The learned potential is poor for open 4f shells, so it melted Y in place of Gd, and only the DFT relaxation tells the two apart. There Gd is trivalent, with its 4f electrons held in the core, so their levels are left out of the gap. Our DFT code has no PAW file of Eu, Gd or Yb with 4f in the core, so VASP calculated these cells. The undoped ones are our DFT code's.", "check_against_measurements": "This method missed its check: for six elements, differences between mean shifts were 0.32 V off, where 0.25 was allowed and predicting no change gives 0.44. That supports a large change's direction, and not its size. The other quantities are unchecked. No measured shift was compared for Ba. Measured with Gd alone, in other stacks: about −0.35 V from a cap of unknown dose, though +0.11 V without the gate's silicon overlayer (Caraveo-Frescas et al., Applied Physics Letters, 2012).", "limits": "There is no silicon channel, gate metal or fixed charge, and the layer was put at the interface by hand. The potentials have no explicit long-range electrostatics. PET-MAD's energies favour large dipoles more than r²SCAN's do, so it probably exaggerates differences between layers. The slab's free faces can set its gap. The melt's height is fixed by an assumed volume for each oxide, which the added thickness mostly repeats.", "note": "This is one small glass. Its step scatters from glass to glass by 0.6 to 1.2 V, depending on the layer, so only the mean of many is a prediction. A state's shares are of its weight inside VASP's PAW spheres, and another division would give other shares.", "zero_of_the_shifts": "The blank only adds HfO₂ to HfO₂, which should shift nothing, yet its vacuum step lies 0.26 ± 0.05 V from that of the stack with no layer, for an unknown cause. So the zero of these shifts is unsure by about that much, and those from the blank were mostly more negative than the measured ones.", "threshold_shift_of_all_cells_V": {"mean": -1.005, "standard_error": 0.079, "cells": 126, "mean_from_the_stack_with_no_layer": -0.74}, "r2SCAN": {"vacuum_step_hafnia_less_silica_eV": -1.246, "slab_gap_eV": 3.836, "highest_filled_state_shares": {"O": 0.87, "Si": 0.0, "Hf": 0.08, "Ba": 0.0, "Gd": 0.05}, "lowest_empty_state_shares": {"O": 0.14, "Si": 0.0, "Hf": 0.86, "Ba": 0.0, "Gd": 0.0}, "threshold_shift_V": 0.219, "largest_force_left_eV_per_angstrom": 0.093, "dopants": {"Ba": {"effective_coordination_number": 4.61, "oxygen_bond_angstrom": 2.701, "share_of_its_oxygens_on_Si": 0.79, "share_of_its_oxygens_on_Hf": 0.29}, "Gd": {"effective_coordination_number": 5.22, "oxygen_bond_angstrom": 2.281, "share_of_its_oxygens_on_Si": 0.75, "share_of_its_oxygens_on_Hf": 0.33}}, "Si_O_Si_bridges": 40, "oxygens_on_one_Si": 16, "O_O_bonds": 0}, "structure_from_the_learned_potentials": {"cell_angstrom": [10.5, 10.5, 30.0], "elements": "O Si O Si O O O O O O Si O Si O O O O Si O Si O O O Si O O Si O O O O Si Si Si O O Si O Si O O O O O O O Si Si Si O Si O Si Si O Si O O O O Si O Si Si O O O O O O Si O O Hf O O O O O O O Hf O O Hf O O Hf Hf Hf Hf O O O O O Hf O O O O O Hf O Hf Hf Hf O Hf O Hf Hf O O O Hf O Hf Hf O O O O Hf O O O O O O Hf O O Hf O O Hf O O Hf Hf O O O O O O Ba Ba O O O O Ba Ba O Gd Ba O Gd Ba", "tags": "10001100010110110101101110011001111100011100111000100111100001000000010011211212221112221112221121211221212112211211211221221222211222112112221111111111111111111", "positions_angstrom": [[0.844, 2.885, 10.696], [8.499, 0.38, 6.601], [6.005, 5.307, 8.194], [9.253, 5.872, 7.136], [8.795, 2.379, 11.507], [7.034, 3.589, 9.98], [2.183, 1.842, 8.382], [8.112, 10.235, 8.044], [0.698, 2.908, 6.462], [6.201, 8.982, 9.475], [9.8, 2.844, 7.309], [10.458, 4.295, 12.799], [0.974, 1.777, 9.517], [5.594, 0.103, 7.575], [4.521, 4.388, 10.053], [8.22, 8.918, 17.426], [1.512, 9.627, 8.051], [6.496, 8.067, 10.816], [10.091, 1.973, 8.645], [9.442, 7.28, 9.936], [3.081, 5.875, 11.868], [7.318, 10.379, 5.589], [6.936, 0.972, 9.934], [4.515, 5.475, 11.322], [6.254, 7.4, 15.711], [7.854, 5.862, 6.304], [1.434, 7.113, 6.287], [9.713, 9.25, 15.286], [2.525, 8.572, 10.031], [1.994, 0.681, 6.022], [9.397, 4.352, 7.675], [1.13, 9.288, 10.644], [8.589, 9.982, 16.285], [10.375, 2.852, 12.054], [8.911, 1.036, 16.726], [6.472, 9.032, 12.08], [5.011, 2.874, 6.386], [5.503, 6.865, 6.086], [4.252, 7.87, 6.094], [7.988, 7.402, 10.694], [6.695, 3.447, 14.28], [1.14, 0.391, 10.358], [9.069, 6.907, 8.4], [4.816, 9.271, 5.378], [10.187, 8.764, 10.041], [5.357, 4.648, 12.476], [7.301, 2.258, 10.866], [2.5, 8.381, 8.442], [2.096, 2.129, 6.778], [8.59, 2.023, 6.579], [5.544, 3.168, 13.212], [5.71, 4.23, 5.805], [5.738, 3.947, 9.07], [10.088, 7.627, 14.839], [10.344, 6.237, 10.697], [5.847, 8.962, 15.666], [3.337, 8.304, 19.649], [1.685, 7.072, 7.906], [0.053, 6.23, 6.168], [9.991, 10.393, 6.295], [1.025, 9.971, 6.52], [6.179, 2.13, 12.041], [6.66, 10.376, 8.757], [6.28, 5.552, 6.592], [3.852, 8.416, 7.561], [5.303, 1.534, 5.504], [3.381, 3.003, 6.352], [5.571, 2.79, 7.931], [1.128, 8.597, 5.692], [9.235, 6.544, 15.656], [5.718, 0.02, 5.952], [2.946, 6.941, 5.601], [4.713, 0.47, 20.816], [8.058, 9.035, 19.444], [6.428, 9.233, 22.802], [3.16, 3.243, 19.822], [0.878, 7.56, 20.091], [6.426, 3.986, 22.803], [7.913, 3.958, 16.97], [8.178, 3.66, 24.614], [8.178, 8.912, 24.615], [4.676, 5.1, 23.097], [5.99, 5.796, 18.594], [9.968, 4.688, 18.997], [1.431, 9.217, 19.037], [9.927, 9.234, 22.799], [1.184, 1.218, 24.562], [8.177, 10.349, 23.089], [1.357, 4.052, 18.976], [2.806, 1.418, 20.467], [9.96, 0.998, 20.52], [9.93, 1.26, 22.608], [4.678, 1.218, 24.561], [2.924, 3.987, 22.804], [5.833, 2.908, 19.344], [8.39, 6.907, 18.927], [4.678, 10.348, 23.09], [1.297, 0.035, 21.004], [1.175, 3.658, 24.622], [6.092, 8.344, 19.842], [2.748, 5.589, 18.705], [6.427, 6.51, 22.612], [2.926, 7.764, 24.194], [8.094, 5.157, 21.024], [2.926, 2.511, 24.189], [4.595, 4.36, 18.753], [9.927, 2.514, 24.19], [8.564, 2.191, 19.591], [9.254, 2.905, 17.779], [1.173, 8.911, 24.616], [1.177, 5.099, 23.096], [9.726, 6.289, 20.404], [1.199, 5.189, 20.929], [2.93, 1.264, 22.602], [1.144, 7.156, 14.668], [2.752, 6.574, 20.482], [4.673, 3.658, 24.618], [6.639, 6.474, 20.426], [4.779, 9.658, 19.037], [9.93, 3.983, 22.803], [8.17, 1.221, 24.559], [0.862, 2.275, 19.874], [1.183, 6.471, 24.566], [1.176, 10.35, 23.088], [4.17, 3.798, 16.982], [2.932, 6.514, 22.609], [2.926, 9.238, 22.807], [9.927, 6.51, 22.612], [8.179, 6.47, 24.567], [8.357, 7.819, 21.043], [6.648, 1.514, 20.386], [6.425, 1.261, 22.603], [4.678, 8.908, 24.615], [6.428, 7.762, 24.194], [2.953, 0.26, 18.847], [8.141, 0.073, 21.014], [9.927, 7.766, 24.191], [6.601, 0.196, 18.927], [5.111, 9.315, 17.127], [6.425, 2.513, 24.187], [8.179, 5.1, 23.094], [4.677, 6.467, 24.571], [9.974, 9.985, 19.215], [4.646, 5.629, 20.862], [5.449, 6.794, 10.938], [9.561, 7.547, 13.286], [1.26, 8.909, 12.178], [9.071, 10.008, 12.709], [6.009, 2.11, 16.32], [4.659, 9.278, 14.638], [4.23, 2.412, 13.757], [7.145, 10.025, 15.4], [0.7, 3.234, 17.225], [1.809, 2.865, 14.806], [7.994, 5.523, 13.139], [0.3, 1.684, 13.072], [7.617, 6.228, 17.017], [4.255, 10.27, 12.508], [1.5, 8.63, 17.292], [1.066, 6.534, 12.431], [3.178, 7.277, 16.203]]}, "structure_after_r2SCAN": {"cell_angstrom": [10.5, 10.5, 30.0], "elements": "O Si O Si O O O O O O Si O Si O O O O Si O Si O O O Si O O Si O O O O Si Si Si O O Si O Si O O O O O O O Si Si Si O Si O Si Si O Si O O O O Si O Si Si O O O O O O Si O O Hf O O O O O O O Hf O O Hf O O Hf Hf Hf Hf O O O O O Hf O O O O O Hf O Hf Hf Hf O Hf O Hf Hf O O O Hf O Hf Hf O O O O Hf O O O O O O Hf O O Hf O O Hf O O Hf Hf O O O O O O Ba Ba O O O O Ba Ba O Gd Ba O Gd Ba", "tags": "10001100010110110101101110011001111100011100111000100111100001000000010011211212221112221112221121211221212112211211211221221222211222112112221111111111111111111", "positions_angstrom": [[0.857, 2.779, 10.747], [8.499, 0.38, 6.601], [6.005, 5.307, 8.194], [9.253, 5.872, 7.136], [8.786, 2.324, 11.502], [7.017, 3.584, 10.007], [2.183, 1.842, 8.382], [8.112, 10.235, 8.044], [0.698, 2.908, 6.462], [6.213, 8.97, 9.48], [9.8, 2.844, 7.309], [10.446, 4.166, 12.804], [0.97, 1.724, 9.519], [5.594, 0.103, 7.575], [4.506, 4.368, 10.035], [8.086, 8.109, 17.455], [1.512, 9.627, 8.051], [6.483, 8.042, 10.822], [10.091, 1.973, 8.645], [9.417, 7.215, 9.947], [3.078, 5.88, 11.808], [7.318, 10.379, 5.589], [6.913, 0.976, 9.916], [4.51, 5.42, 11.324], [6.149, 6.726, 15.595], [7.854, 5.862, 6.304], [1.434, 7.113, 6.287], [9.62, 8.716, 15.416], [2.53, 8.555, 10.036], [1.994, 0.681, 6.022], [9.397, 4.352, 7.675], [1.124, 9.23, 10.678], [8.42, 9.286, 16.408], [10.356, 2.718, 12.08], [8.72, 0.324, 16.881], [6.417, 8.998, 12.096], [5.011, 2.874, 6.386], [5.503, 6.865, 6.086], [4.252, 7.87, 6.094], [7.987, 7.414, 10.715], [6.548, 3.333, 14.351], [1.11, 0.322, 10.339], [9.069, 6.907, 8.4], [4.816, 9.271, 5.378], [10.209, 8.664, 10.072], [5.222, 4.524, 12.514], [7.288, 2.229, 10.872], [2.5, 8.381, 8.442], [2.096, 2.129, 6.778], [8.59, 2.023, 6.579], [5.45, 3.031, 13.224], [5.71, 4.23, 5.805], [5.738, 3.947, 9.07], [10.007, 7.163, 14.848], [10.253, 6.083, 10.648], [5.705, 8.281, 15.674], [3.29, 7.374, 19.708], [1.685, 7.072, 7.906], [0.053, 6.23, 6.168], [9.991, 10.393, 6.295], [1.025, 9.971, 6.52], [6.186, 2.095, 12.051], [6.66, 10.376, 8.757], [6.28, 5.552, 6.592], [3.852, 8.416, 7.561], [5.303, 1.534, 5.504], [3.381, 3.003, 6.352], [5.571, 2.79, 7.931], [1.128, 8.597, 5.692], [9.12, 6.002, 15.522], [5.718, 0.02, 5.952], [2.946, 6.941, 5.601], [4.651, -0.465, 20.844], [7.992, 8.128, 19.478], [6.376, 8.291, 22.82], [3.14, 2.261, 19.807], [0.844, 6.63, 20.192], [6.374, 3.044, 22.821], [7.946, 3.238, 16.99], [8.127, 2.718, 24.632], [8.126, 7.969, 24.633], [4.624, 4.158, 23.114], [5.968, 4.871, 18.625], [9.922, 3.786, 19.095], [1.367, 8.269, 19.115], [9.875, 8.292, 22.816], [1.133, 0.276, 24.579], [8.125, 9.407, 23.106], [1.328, 3.122, 19.11], [2.745, 0.466, 20.504], [9.901, 0.071, 20.552], [9.878, 0.317, 22.625], [4.627, 0.276, 24.579], [2.872, 3.045, 22.822], [5.798, 1.982, 19.332], [8.402, 6.054, 18.922], [4.626, 9.406, 23.107], [1.231, -0.908, 21.038], [1.123, 2.716, 24.64], [6.037, 7.397, 19.824], [2.708, 4.641, 18.792], [6.375, 5.568, 22.63], [2.875, 6.822, 24.211], [8.047, 4.253, 21.048], [2.874, 1.569, 24.206], [4.554, 3.454, 18.794], [9.876, 1.571, 24.207], [8.507, 1.291, 19.674], [9.181, 2.156, 17.905], [1.121, 7.969, 24.634], [1.125, 4.156, 23.114], [9.666, 5.394, 20.434], [1.168, 4.251, 20.979], [2.878, 0.322, 22.619], [1.066, 6.719, 14.659], [2.704, 5.657, 20.529], [4.621, 2.716, 24.635], [6.582, 5.553, 20.454], [4.716, 8.738, 19.088], [9.878, 3.041, 22.82], [8.118, 0.279, 24.577], [0.826, 1.367, 20.014], [1.131, 5.528, 24.583], [1.124, 9.408, 23.106], [4.119, 2.999, 16.989], [2.88, 5.572, 22.627], [2.874, 8.296, 22.824], [9.875, 5.568, 22.63], [8.127, 5.528, 24.585], [8.271, 6.885, 21.069], [6.603, 0.597, 20.399], [6.373, 0.318, 22.621], [4.626, 7.965, 24.633], [6.376, 6.82, 24.211], [2.867, -0.696, 18.902], [8.093, -0.855, 21.042], [9.876, 6.824, 24.209], [6.537, -0.742, 18.991], [4.963, 8.441, 17.166], [6.373, 1.57, 24.204], [8.127, 4.158, 23.112], [4.625, 5.525, 24.589], [9.919, 9.058, 19.256], [4.603, 4.684, 20.893], [5.499, 6.712, 10.979], [9.515, 7.288, 13.282], [1.251, 8.851, 12.214], [9.067, 9.77, 12.818], [6.061, 1.571, 16.134], [4.54, 8.705, 14.654], [4.17, 2.168, 13.707], [6.991, 9.37, 15.517], [0.64, 2.359, 17.349], [1.804, 2.479, 14.948], [7.893, 5.322, 13.064], [0.222, 1.534, 13.108], [7.535, 5.515, 16.948], [4.072, 9.913, 12.607], [1.402, 7.651, 17.386], [1.007, 6.26, 12.396], [3.116, 6.53, 16.149]]}, "run_times": ["melt and quench of 2 cells with the learned potential PET-MAD, 64 runs (161 atoms): 1,948 to 7,378 s each on 4 vCPUs (AMD EPYC, Intel Xeon).", "r²SCAN relaxation in VASP, 126 runs (161 atoms): 1,208 to 7,001 s each on 16 vCPUs (AMD EPYC, Intel Xeon).", "HSE06 single point in VASP, 4 runs (161 atoms): 1,937 to 2,268 s each on 16 vCPUs (AMD EPYC)."]}